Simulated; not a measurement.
{"formula": "Na2UNpO6", "space_group": "P2_1/c", "property": "relaxed structure and formation energy", "method": {"name": "r²SCAN+U (U = 1 eV on uranium and 1 eV on Np)", "program": "dft", "known_error": "On 18 oxides and halides of Np and Pu in our tests, each left out of the fit of its elements' energies, it missed measured formation enthalpies by 0.04 eV per atom on average, but, partly against estimated enthalpies, it put some halides 0.05 to 0.27 too low."}, "notes": ["A learned potential took the relaxation's first steps, and DFT finished it. No distortion of lower symmetry was looked for, except any that an order of spins or orbitals brings, so the crystal may be unstable against one.", "The values with spin–orbit coupling rest on a further run, with no atom moved and the spins started along c. All the others leave it out.", "The hull is built from a list of measured and predicted phases of these elements, in the same method. Most of those were relaxed by a learned potential and then loosely by DFT, which in a few left the potential's cell as it was.", "The energies of the metals with a U, and of O₂, F₂ and Cl₂, each have a shift that is fitted to measured formation enthalpies.", "A label such as O1 counts that element's sites, in the structure's order.", "The formation energy is relative to bcc Na, uranium's fitted energy, Np's fitted energy and O₂'s fitted energy.", "Our list of phases has no other structure of this formula, so none was compared.", "The moments on uranium and neptunium are the spins alone, without the orbital moment, which opposes the spin and is usually as large or larger. The real moments on uranium and neptunium, and their order, may be quite different, or they may vanish.", "Uranium and neptunium have no stable isotopes, so this crystal is radioactive.", "The formation energy isn't corrected for spin–orbit coupling.", "In our tests on UO₂, CeO₂ and CeF₃, the gap in r²SCAN+U was about 1 to 3 eV too narrow (against the measured gaps in Chen and Kaltsoyannis, J. Phys. Chem. C 126, 11426, 2022; Lukens et al., Chemical Science, 2023; and Itoh et al., Journal of Luminescence, 2009).", "With spin–orbit coupling a gap in r²SCAN+U is usually too narrow, so it needn't be nearer the real one than the gap without.", "r²SCAN+U can choose the wrong magnetic order, or give one to a crystal that really has none."], "caution": "Some of these results are doubtful; see the notes after them.", "values": {"formation_energy_eV_per_atom": -2.993, "energy_above_hull_meV_per_atom": 55, "band_gap_eV": 1.77, "gap_is_direct": true, "least_direct_gap_eV": 1.77, "density_g_per_cm3": 7.29, "volume_Å3_per_atom": 14.06, "magnetic_order": "antiferromagnetic", "kind_of_order_is_decided_in_this_method": false, "net_moment_μB_per_formula_unit": 0.0, "band_gap_with_spin_orbit_eV": 1.49, "dimensions_of_bonding": 3, "is_polar": false, "nearest_neighbours_Å": {"Np–O": 2.07, "U–O": 2.07, "Na–O": 2.38}, "neighbours": {"Na": "8 O at 2.38 to 3.00 Å [2 more O at 3.44 to 3.46 Å]", "U": "6 O (2 at 2.07, 2 at 2.19 and 2 at 2.22 Å) [UO₆ octahedron]", "Np": "6 O (2 at 2.07, 2 at 2.12 and 2 at 2.27 Å) [NpO₆ octahedron]", "O1": "1 U at 2.07 Å, 1 Np at 2.27 Å and 2 Na at 2.38 and 2.57 Å", "O2": "1 Np at 2.12 Å, 1 U at 2.19 Å and 3 Na (1 at 2.39, 1 at 2.82 and 1 at 3.00 Å)", "O3": "1 Np at 2.07 Å, 1 U at 2.22 Å and 3 Na (1 at 2.42, 1 at 2.84 and 1 at 2.88 Å)"}, "shortest_distances_of_other_pairs_Å": {"Na–Np": 3.41, "Na–U": 3.44}, "lowest_mixture_of_other_formulas": [{"formula": "Na2UO4", "space_group": "Pbam", "share_of_atoms": 0.7, "formation_energy_eV_per_atom": -2.785, "structure_is_from": "the Materials Project"}, {"formula": "NpO2", "space_group": "Fm-3m", "share_of_atoms": 0.3, "formation_energy_eV_per_atom": -3.662, "structure_is_from": "the Materials Project"}], "energy_above_that_mixture_meV_per_atom": 55}, "structure": {"cell": {"a": 5.767, "b": 5.872, "c": 10.024, "beta": 124.09}, "sites": [["Na", "4e", 0.2597, 0.0365, 0.7529], ["U", "2a", 0, 0, 0], ["Np", "2d", 0.5, 0, 0.5], ["O", "4e", 0.1382, 0.0386, 0.2389], ["O", "4e", 0.2571, 0.6947, 0.0563], ["O", "4e", 0.3623, 0.2073, 0.051]], "relaxed_in": "r²SCAN+U (U = 1 eV on uranium and 1 eV on Np)", "before_relaxation": {"source": "a calculated one from the Alexandria database", "space_group": "P2_1/c", "cell": {"a": 5.807, "b": 5.942, "c": 10.15, "beta": 124.87}, "sites": [["Na", "4e", 0.2559, 0.0313, 0.7501], ["U", "2a", 0, 0, 0], ["Np", "2d", 0.5, 0, 0.5], ["O", "4e", 0.1559, 0.0309, 0.2479], ["O", "4e", 0.2466, 0.7042, 0.0483], ["O", "4e", 0.3461, 0.201, 0.0479]]}}, "notes_on_the_results": {"notes": ["Through its 8 O, Na shares faces with 1 U and 1 Np, edges with 4 Na, 2 U and 2 Np, and corners with 6 Na, 1 U and 1 Np. Through its 6 O, U shares faces with 2 Na, edges with 4 Na, and corners with 2 Na and 6 Np. Through its 6 O, Np shares faces with 2 Na, edges with 4 Na, and corners with 2 Na and 6 U.", "The magnetic order is undecided, since the lowest states are too close to rank with confidence.", "Occupations of the f shells' natural orbitals, out of 1 for each spin, with U = 1 eV on Np and 1 eV on uranium: U, majority 1.00, 0.29, 0.21, 0.19, 0.09, 0.08, 0.06 and minority 0.22, 0.15, 0.14, 0.09, 0.08, 0.06, 0.00; Np, majority 0.99 × 2, 0.34, 0.28, 0.14, 0.12, 0.08 and minority 0.20, 0.19, 0.13, 0.09, 0.07, 0.05, 0.00. These 5f orbitals are found without spin–orbit coupling, which would mix them, so the real states are combinations of them.", "The electrons with a U may settle in several states, and this is the lowest that a search found in this cell.", "The band gap is direct, at Γ. The valence bands are as high at the zone-boundary point k = (0, 0.5, 0), to within 0.01 eV. Here k is in the reciprocal axes of the conventional cell."]}, "run_times": {"relaxation_and_ground_state": ["The learned potential PET-OMat, first guess at the structure, which DFT may not use (20 atoms): 13 s on 4 vCPUs (AMD EPYC).", "r²SCAN+U single point, 9 runs (20 atoms): from 13 s (36 k-points, light settings) to 54 s (36 k-points, spin-polarised) on 4 vCPUs (AMD EPYC), summing to 4.7 min.", "r²SCAN+U single point, 21 runs (spin-polarised): from 15 s (20 atoms, 36 k-points, light settings) to 5.4 min (20 atoms, 150 k-points) on 16 vCPUs, summing to 22 min.", "r²SCAN+U search for the lowest filling of the orbitals, 2 runs (20 atoms, 8 k-points, spin-polarised, light settings): 22 to 80 s each on 4 vCPUs (AMD EPYC).", "r²SCAN+U relaxation (20 atoms, 36 k-points, spin-polarised, 20 steps): 8.1 min on 16 vCPUs (Intel Xeon).", "r²SCAN+U single point with band energies, 3 runs (20 atoms, spin-polarised): from 15 s (24 k-points, bands at 13 k-points) to 2.3 min (150 k-points, bands at 146 k-points) on 16 vCPUs, summing to 4.7 min.", "r²SCAN+U+SOC single point with band energies, 2 runs (20 atoms, 24 k-points): 3.9 min (bands at 13 k-points) and 4.3 min (with a search for the band edges over many further k-points) on 16 vCPUs.", "Together these used 12 vCPU-hours."]}}